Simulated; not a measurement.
{"material": "Fm-3m ThP(100) on P-3m1 Sc₂C(0001)", "family": "joints between two conductors", "design": {"substrate": "Sc2C", "film": "ThP", "fit": 1}, "method": "One abrupt interface between two stoichiometric slabs in vacuum, at 0 K, with the film strained to the substrate. Each crystal was relaxed beforehand in r²SCAN+rVV10 in VASP. The learned potential PET-MAD ranked its faces and endings, and with D3 chose the arrangement, and but for a ferromagnet set the film's thinning and inner displacements and each slab's far face, which DFT holds as they are. r²SCAN+rVV10 in our DFT code (PAW, 480 eV, dipole correction) relaxed up to 6 Å on each side of the interface, and the same atoms of each slab alone, for up to three pairs of endings. The values are those of the pair with the highest work of separation less what its two cuts cost in the potential.", "check_against_measurements": {"summary": "The works were compared with published values for 30 pairs. The 6 pairs of solid elements, whose values rest on estimated surface energies, were 0.27 J/m² off (root mean square), but the 24 of a metal on a carbide, nitride or boride, mostly measured as liquid drops and then raised by 28% (the median by which the solid metals' calculated surface energies exceed their liquids' measured surface tensions), were 1.3 J/m² too high on average, and their differences hardly beat predicting none (1.15 against 1.26 J/m²). The work functions of 41 faces, nearly all of elements, were 0.31 eV off, and 0.11 eV too low on average. Works between other compounds, and the distance, are unchecked. About a fifth of the library was added after this comparison: most of its magnets, ordered alloys and semimetals, every crystal of over 24 atoms, and those with Pr, Nd or a noble gas.", "properties": {"work of separation": {"bar": "missed, with an error in a change of 1.18 J/m², against a bar of 0.45 and 1.44 for predicting no change", "least_change_taken_as_resolved": "1.45 J/m²"}, "contact potential": {"bar": "missed, with an error in a change of 0.41 eV, against a bar of 0.30 and 0.82 for predicting no change", "least_change_taken_as_resolved": "0.45 eV"}}}, "warnings": ["Nothing tests whether the two crystals would react, or whether this interface could be grown. Other faces, endings or oxygen contents can give very different values."], "caution": "Some of these results are doubtful; see the notes after them.", "substrate": {"formula": "Sc2C", "space_group": "P-3m1", "lattice_lengths_A": [3.322, 3.322, 5.645], "face": "(0001)", "cells_in_the_ending": 1, "outer_planes_before_relaxing": "Sc, C at 1.2 Å, Sc at 2.5 Å", "bare_work_function_eV": 4.24}, "film": {"formula": "ThP", "space_group": "Fm-3m", "lattice_lengths_A": [5.854, 5.854, 5.854], "face": "(100)", "cells_in_the_ending": 1, "outer_planes_before_relaxing": "ThP, ThP at 2.9 Å", "bare_work_function_eV": 2.85}, "fit": "5 cells of ThP(100) on 9 of Sc₂C(0001), with [001] along [1-100], in 86.0 Å² and 121 atoms; the film is strained by +2.1% and −1.7% in the plane and +0.2% along its normal", "values": {"work_of_separation_J_per_m2": 1.81, "shortest_distance_across_A": 2.78, "contact_potential_eV": -1.4}, "standard_errors": {}, "definitions": {"work_of_separation_J_per_m2": "The energy to part the interface into two relaxed slabs, with the film still strained.", "shortest_distance_across_A": "The shortest distance between an atom of the substrate and one of the film.", "contact_potential_eV": "The film's work function less the substrate's, on the bare faces that join."}, "search": ["the learned potential PET-MAD, with D3's dispersion, relaxed 32 placings, and has a work of separation of 2.26 J/m² for this one", "Sc₂C ends, before relaxing and in one cell of its face, in Sc, C at 1.2 Å, Sc at 2.5 Å", "ThP ends, before relaxing and in one cell of its face, in ThP, ThP at 2.9 Å"], "other_endings": [], "bonding": "shortest distance across 2.78 Å (P–Sc, the film's atom first); contacts within 1.17 times their covalent radii and 0.7 Å of both atoms' shortest: P–Sc 12.8 per nm² at 2.78–3.09 Å, Th–Sc 12.8 per nm² at 3.25–3.62 Å", "structure": {"cell_A": [[0.0, 5.754, 0.0], [-14.95, -2.877, 0.0], [0.0, 0.0, 38.4]], "symbols": "Sc C Sc Sc C Sc Sc C Sc Sc C Sc Sc C Sc Sc C Sc Sc C Sc Sc C Sc Sc C Sc Sc C Sc Sc C Sc Sc C Sc Sc C Sc Sc C Sc Sc C Sc Sc C Sc Sc C Sc Sc C Sc Sc C Sc Sc C Sc Sc C Sc Sc C Sc Sc C Sc Sc C Sc Sc C Sc Sc C Sc Sc C Sc Th P Th P Th P Th P Th P Th P Th P Th P Th P Th P Th P Th P Th P Th P Th P Th P Th P Th P Th P Th P", "substrate_atoms": 81, "positions_from_the_learned_potential_A": [[-11.61, 0.95, 6.82], [-13.28, -0.01, 7.99], [-13.27, 1.91, 9.26], [-11.63, 0.96, 12.28], [-13.29, -0.0, 13.51], [-13.29, 1.92, 14.75], [-11.62, 2.91, 17.76], [-13.29, 1.91, 18.91], [-13.35, -1.96, 20.19], [-8.29, 0.95, 6.82], [-9.95, -0.01, 7.99], [-9.95, 1.91, 9.26], [-8.31, 0.96, 12.28], [-9.97, 0.0, 13.51], [-9.97, 1.92, 14.75], [-8.34, 2.85, 17.72], [-9.94, 1.92, 19.04], [-9.99, -1.88, 20.19], [-9.95, 3.83, 6.82], [-11.61, 2.87, 7.99], [-11.61, -0.97, 9.26], [-9.97, -1.92, 12.28], [-11.63, 2.88, 13.51], [-11.63, -0.96, 14.75], [-10.0, 0.01, 17.76], [-11.66, -0.95, 19.08], [-11.64, 1.05, 20.16], [-4.97, 0.95, 6.82], [-6.63, -0.01, 7.99], [-6.63, 1.91, 9.26], [-4.98, 0.96, 12.28], [-6.64, -0.0, 13.51], [-6.64, 1.92, 14.75], [-4.97, 2.89, 17.76], [-6.63, 1.9, 18.89], [-6.73, 3.75, 20.14], [-6.63, 3.83, 6.82], [-8.29, 2.87, 7.99], [-8.29, -0.97, 9.26], [-6.64, 3.84, 12.28], [-8.31, 2.88, 13.51], [-8.31, -0.96, 14.75], [-6.63, -0.03, 17.72], [-8.34, -0.98, 18.89], [-8.23, 0.88, 20.14], [-1.65, 0.95, 6.82], [-3.31, -0.01, 7.99], [-3.31, 1.91, 9.26], [-1.66, 0.96, 12.28], [-3.32, -0.0, 13.51], [-3.32, 1.92, 14.75], [-1.7, 2.85, 17.73], [-3.31, 1.93, 19.07], [-3.34, 3.93, 20.16], [-3.31, 3.83, 6.82], [-4.97, 2.87, 7.99], [-4.97, 4.79, 9.26], [-3.32, 3.84, 12.28], [-4.98, 2.88, 13.51], [-4.98, 4.8, 14.75], [-3.35, 0.03, 17.76], [-5.03, -0.96, 19.03], [-4.98, 1.0, 20.19], [-13.27, -1.93, 6.82], [-14.94, 2.87, 7.99], [-14.93, -0.97, 9.26], [-13.29, -1.92, 12.28], [0.0, 0.0, 13.51], [-0.0, 1.92, 14.75], [-13.27, -0.03, 17.73], [-0.01, 1.88, 18.87], [-0.01, 3.73, 20.08], [-14.94, 0.95, 6.82], [-1.65, 2.87, 7.99], [-1.65, 4.79, 9.26], [-0.0, 3.84, 12.28], [-1.66, 2.88, 13.51], [-1.66, 4.8, 14.75], [-0.01, 5.72, 17.69], [-1.68, 4.79, 18.92], [-1.62, 0.92, 20.19], [-0.02, 2.39, 31.37], [-0.01, 5.27, 31.58], [-0.01, 5.28, 28.58], [-0.02, 2.4, 28.59], [-0.01, 2.39, 25.64], [-0.01, 5.27, 25.76], [-0.02, 5.2, 23.01], [-0.02, 2.3, 22.45], [-6.0, 2.39, 31.37], [-5.99, -0.48, 31.58], [-5.99, -0.48, 28.58], [-6.0, 2.4, 28.59], [-5.99, 2.4, 25.64], [-6.0, -0.48, 25.76], [-6.0, -0.51, 23.03], [-6.0, 2.36, 22.46], [-3.01, -0.48, 31.37], [-3.0, 2.4, 31.58], [-3.0, 2.4, 28.58], [-3.01, -0.48, 28.59], [-3.0, -0.48, 25.65], [-3.01, 2.4, 25.75], [-2.98, 2.42, 23.01], [-3.03, -0.43, 22.48], [-11.98, 2.39, 31.37], [-11.97, -0.48, 31.58], [-11.97, -0.48, 28.58], [-11.98, 2.4, 28.59], [-11.97, 2.4, 25.65], [-11.98, -0.48, 25.75], [-12.0, -0.46, 23.01], [-11.96, 2.45, 22.48], [-8.99, -0.48, 31.37], [-8.98, 2.4, 31.58], [-8.98, 2.4, 28.58], [-8.99, -0.48, 28.59], [-8.98, -0.48, 25.65], [-8.98, 2.4, 25.76], [-9.0, 2.37, 23.02], [-9.0, -0.51, 22.47]], "relaxed_positions_A": [[-11.61, 0.95, 6.82], [-13.28, -0.01, 7.99], [-13.27, 1.91, 9.26], [-11.63, 0.96, 12.28], [-13.29, 0.0, 13.51], [-13.29, 1.92, 14.75], [-11.62, 2.92, 17.75], [-13.29, 1.93, 18.93], [-13.37, -1.95, 20.2], [-8.29, 0.95, 6.82], [-9.95, -0.01, 7.99], [-9.95, 1.91, 9.26], [-8.31, 0.96, 12.28], [-9.97, 0.0, 13.51], [-9.97, 1.92, 14.75], [-8.32, 2.87, 17.72], [-9.95, 1.93, 19.04], [-9.96, -1.86, 20.2], [-9.95, 3.83, 6.82], [-11.61, 2.87, 7.99], [-11.61, -0.97, 9.26], [-9.97, -1.92, 12.28], [-11.63, 2.88, 13.51], [-11.63, -0.96, 14.75], [-9.99, 0.02, 17.75], [-11.66, -0.94, 19.12], [-11.65, 1.08, 20.15], [-4.97, 0.95, 6.82], [-6.63, -0.01, 7.99], [-6.63, 1.91, 9.26], [-4.98, 0.96, 12.28], [-6.64, 0.0, 13.51], [-6.64, 1.92, 14.75], [-4.97, 2.9, 17.75], [-6.63, 1.92, 18.93], [-6.71, 3.77, 20.15], [-6.63, 3.83, 6.82], [-8.29, 2.87, 7.99], [-8.29, -0.97, 9.26], [-6.64, 3.84, 12.28], [-8.31, 2.88, 13.51], [-8.31, -0.96, 14.75], [-6.64, -0.01, 17.72], [-8.33, -0.95, 18.93], [-8.25, 0.89, 20.16], [-1.65, 0.95, 6.82], [-3.31, -0.01, 7.99], [-3.31, 1.91, 9.26], [-1.66, 0.96, 12.28], [-3.32, 0.0, 13.51], [-3.32, 1.92, 14.75], [-1.68, 2.88, 17.72], [-3.31, 1.94, 19.11], [-3.32, 3.96, 20.15], [-3.31, 3.83, 6.82], [-4.97, 2.87, 7.99], [-4.97, 4.79, 9.26], [-3.32, 3.84, 12.28], [-4.98, 2.88, 13.51], [-4.98, 4.8, 14.75], [-3.34, 0.05, 17.75], [-5.01, -0.95, 19.03], [-5.01, 1.01, 20.2], [-13.27, -1.93, 6.82], [-14.94, 2.87, 7.99], [-14.93, -0.97, 9.26], [-13.29, -1.92, 12.28], [0.0, 0.0, 13.51], [0.0, 1.92, 14.75], [-13.28, -0.0, 17.72], [-0.01, 1.91, 18.91], [-0.01, 3.76, 20.1], [-14.94, 0.95, 6.82], [-1.65, 2.87, 7.99], [-1.65, 4.79, 9.26], [0.0, 3.84, 12.28], [-1.66, 2.88, 13.51], [-1.66, 4.8, 14.75], [-0.01, 5.74, 17.7], [-1.67, 4.81, 18.93], [-1.6, 0.93, 20.2], [-0.02, 2.4, 31.45], [-0.02, 5.28, 31.66], [-0.02, 5.29, 28.67], [-0.02, 2.41, 28.68], [-0.01, 2.39, 25.7], [-0.02, 5.29, 25.81], [-0.02, 5.12, 23.05], [-0.02, 2.22, 22.52], [-6.0, 2.4, 31.45], [-6.0, -0.47, 31.66], [-6.0, -0.47, 28.67], [-6.0, 2.41, 28.68], [-5.99, 2.39, 25.72], [-6.01, -0.47, 25.83], [-5.98, -0.55, 23.08], [-6.01, 2.32, 22.57], [-3.01, -0.47, 31.45], [-3.01, 2.4, 31.66], [-3.01, 2.41, 28.67], [-3.01, -0.47, 28.68], [-3.01, -0.48, 25.72], [-3.0, 2.39, 25.81], [-3.02, 2.39, 23.06], [-3.02, -0.46, 22.57], [-11.98, 2.4, 31.45], [-11.98, -0.47, 31.66], [-11.98, -0.47, 28.67], [-11.98, 2.41, 28.68], [-11.98, 2.4, 25.72], [-11.98, -0.48, 25.82], [-11.96, -0.49, 23.06], [-11.97, 2.42, 22.57], [-8.99, -0.47, 31.45], [-8.99, 2.4, 31.66], [-8.99, 2.41, 28.67], [-8.99, -0.47, 28.68], [-8.99, -0.48, 25.72], [-8.98, 2.4, 25.83], [-9.01, 2.33, 23.08], [-8.98, -0.55, 22.58]], "largest_force_eV_per_A": 0.024}, "notes_on_the_results": {"warnings": ["The interface has rearranged, moving an atom of Sc in Sc₂C by 2.1 Å. The work includes that, and another search could end elsewhere."]}, "run_times": ["structure search with the learned potential PET-MAD and D3 (121 atoms): 142 s on 16 vCPUs (AMD EPYC).", "r²SCAN+rVV10 relaxation of a slab in our DFT code, 2 runs (40 to 121 atoms): 54 to 355 s each on 16 vCPUs (AMD EPYC, Intel Xeon).", "r²SCAN+rVV10 single point of a slab in our DFT code, 2 runs (40 to 121 atoms): 60 to 201 s each on 16 vCPUs (Intel Xeon).", "r²SCAN+rVV10 relaxation of a slab in our DFT code (81 atoms): 349 s on 16 vCPUs (AMD EPYC).", "r²SCAN+rVV10 single point of a slab in our DFT code (81 atoms): 182 s on 16 vCPUs (AMD EPYC)."]}